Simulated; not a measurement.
{"material": "amorphous Hf₀.₇Lu₀.₃O₁.₈₅ on monolayer MoSe₂", "family": "amorphous insulators on monolayer channels", "design": {"channel": "MoSe2", "host": "Hf", "guest": "Lu", "share": 0.3, "nitrogen": 0}, "what": "one periodic stack of amorphous Hf₀.₇Lu₀.₃O₁.₈₅ and monolayer MoSe₂, with two interfaces", "formula": "Hf28Lu12Mo12H8O78Se24", "method": "A stack is periodic, with one perfect trigonal prismatic sheet of 12 formula units between the two faces of a film of the insulator. The film was melted and quenched alone by the learned potential PET-MAD, with every mass set to 25 u, and four hydrogens on each face, which extra anions balance (two H₂O in an oxide). Restraints kept it within 21 Å, the anions apart, and each hydrogen on an anion near its face. That potential, with D3's dispersion, laid the sheet on the film and set the stack's height. Then r²SCAN+rVV10 relaxed its atoms for up to about eight steps at Γ, and r²SCAN at one other k-point lined up the sheet and the film's middle by the potentials at their atoms. The insulator's edges are medians over 6 cells of the glass alone, which PET-MAD quenched and r²SCAN relaxed. They are from PBE0 with 1/ε∞ of exact exchange, in one snapshot of PET-MAD's zero-point and 300 K vibrations. The sheet is cut from the 2H crystal, as r²SCAN+rVV10 relaxes that. Its edges are the free sheet's in HSE06, each moved as spin–orbit coupling moves r²SCAN's. The code is our DFT code, but for the crystal, the spin–orbit shifts and the glass's ε∞, which are VASP's.", "check_against_measurements": {"summary": "This method failed its check, against 20 barriers for holes by photoemission on MoS₂ and WS₂ of one or more layers. A change of insulator was 1.31 eV off (root mean square), where 0.5 was allowed and predicting no change gives 1.28. The values were 1.0 eV off, and the worst, one each of TiO₂ and ZnO, 2.5 eV. Three changes of channel on silica were 0.95 eV off, against 0.57. Six conduction edges by internal photoemission were from 0.4 eV too low to 1.4 eV too high. These figures are from before hydrogen was tethered to the anions in the melt. The channel's gap, which the barrier for electrons subtracts, is unchecked, as are the density, the permittivity and the bonds.", "properties": {}}, "caveats": ["The barriers rest on the dipoles of the film's faces, which the potential and the assumed amount of hydrogen set, and the standard errors leave that out. The potential feels no long-range field, and nothing keeps a film unpolarised. So a stack's barriers are for the film's middle, between faces whose own can differ by 2 eV. An insulator that is grown on a sheet may meet it quite differently, and its screening of the sheet's gap isn't included.", "A stack has a gap if r²SCAN gives it over 0.3 eV at its one k-point. The others are averaged in, and the mean is unsound if they are the majority.", "By our own rule, a cell is partly crystallised if its cations' strongest Bragg peak is over half a perfect crystal's. Glassy ones have 0.15 to 0.4 of it, and some lie between.", "The hybrid's gaps of these glasses can miss those of real films by about 2 eV either way. Silica's is 9.9 eV against a measured 8.9 (Afanas'ev and Stesmans, 2000).", "The quick quench leaves defects in some films, such as molecules of water, or silicon with under four anions."], "this_stack": {"electron_barrier_ev": 1.984, "hole_barrier_ev": 2.318, "r2scan_gap_at_one_k_point_ev": 1.997}, "mean_of_all_stacks": {"electron_barrier_ev": 2.2, "hole_barrier_ev": 2.101, "percent_with_a_gap": 100.0}, "partly_crystallised": false, "strongest_bragg_peak_of_the_cations": 0.328, "closest_pair_across_without_hydrogen": {"atoms": "Se–O", "angstrom": 3.11}, "hydrogens_on_no_anion": 0, "oxygens_with_two_or_more_hydrogens": 0, "quench_ps": 13.8, "structure_from_learned_potential": {"lattice_angstrom": [[11.46, 0.0, 0.0], [-5.73, 9.924, 0.0], [0.0, 0.0, 25.152]], "sites_fractional": [["Mo", 0.1692, 0.6646, 0.0685], ["Se", 0.8354, 0.3299, 0.0031], ["Se", 0.8368, 0.3301, 0.1338], ["Mo", 0.3348, 0.9954, 0.0688], ["Se", 0.0022, 0.6639, 0.0031], ["Se", 0.0026, 0.6623, 0.1352], ["Mo", 0.1684, 0.1624, 0.0691], ["Se", 0.8364, 0.8288, 0.0056], ["Se", 0.8356, 0.8293, 0.1355], ["Mo", 0.3376, 0.4967, 0.0683], ["Se", 0.0015, 0.1615, 0.0032], ["Se", 0.0029, 0.1644, 0.1353], ["Mo", 0.5018, 0.8289, 0.069], ["Se", 0.1697, 0.4968, 0.0028], ["Se", 0.171, 0.4978, 0.1324], ["Mo", 0.5022, 0.3295, 0.0691], ["Se", 0.1682, 0.9957, 0.0034], ["Se", 0.17, 0.9973, 0.1352], ["Mo", 0.6678, 0.6621, 0.0697], ["Se", 0.3355, 0.3285, 0.003], ["Se", 0.3355, 0.3296, 0.1345], ["Mo", 0.8361, 0.9968, 0.07], ["Se", 0.5035, 0.6638, 0.0029], ["Se", 0.5015, 0.6625, 0.1351], ["Mo", 0.6684, 0.1626, 0.069], ["Se", 0.3361, 0.8299, 0.003], ["Se", 0.3352, 0.8297, 0.1347], ["Mo", 0.8359, 0.4974, 0.0691], ["Se", 0.5021, 0.1626, 0.0032], ["Se", 0.5014, 0.1624, 0.1343], ["Mo", 0.0039, 0.8296, 0.07], ["Se", 0.6687, 0.4967, 0.0034], ["Se", 0.6685, 0.4957, 0.1351], ["Mo", 0.0027, 0.3291, 0.0684], ["Se", 0.6697, 0.9959, 0.0036], ["Se", 0.668, 0.9965, 0.1351], ["O", 0.9358, 0.4956, 0.7936], ["O", 0.1979, 0.3305, 0.4307], ["O", 0.8312, 0.3481, 0.3344], ["O", 0.0695, 0.594, 0.4575], ["O", 0.0423, 0.3972, 0.2458], ["Hf", 0.4411, 0.6717, 0.5662], ["Hf", 0.9223, 0.4628, 0.4041], ["O", 0.6319, 0.895, 0.7994], ["O", 0.4946, 0.9325, 0.7206], ["O", 0.4749, 0.8603, 0.5246], ["O", 0.0822, 0.0697, 0.4776], ["O", 0.9741, 0.1855, 0.6676], ["O", 0.5719, 0.1977, 0.3582], ["Hf", 0.7075, 0.6862, 0.7102], ["O", 0.3588, 0.5287, 0.6208], ["Lu", 0.4392, 0.1303, 0.4217], ["O", 0.068, 0.3858, 0.4966], ["Hf", 0.7734, 0.6639, 0.5679], ["Lu", 0.3691, 0.3642, 0.4772], ["Hf", 0.1998, 0.9623, 0.7697], ["O", 0.7396, 0.0301, 0.6167], ["O", 0.6353, 0.4609, 0.5537], ["O", 0.6483, 0.3182, 0.2361], ["O", 0.6465, 0.7618, 0.2871], ["O", 0.481, 0.8379, 0.8905], ["Lu", 0.2291, 0.5397, 0.442], ["O", 0.1252, 0.7746, 0.7319], ["O", 0.5383, 0.4845, 0.4267], ["Lu", 0.1134, 0.0431, 0.3863], ["O", 0.2031, 0.6397, 0.5467], ["O", 0.171, 0.8657, 0.5058], ["Hf", 0.1541, 0.7895, 0.43], ["O", 0.7768, 0.6734, 0.4878], ["Hf", 0.9976, 0.2091, 0.4614], ["O", 0.3624, 0.6663, 0.7733], ["O", 0.5778, 0.0536, 0.4413], ["Hf", 0.5178, 0.2395, 0.5715], ["O", 0.5108, 0.2762, 0.486], ["Hf", 0.7082, 0.1407, 0.3707], ["O", 0.6314, 0.1578, 0.5441], ["O", 0.9084, 0.4249, 0.6831], ["Hf", 0.9979, 0.502, 0.5334], ["O", 0.9234, 0.8785, 0.5491], ["O", 0.1229, 0.236, 0.325], ["O", 0.6739, 0.868, 0.4774], ["O", 0.9272, 0.3467, 0.5823], ["O", 0.7883, 0.5586, 0.7155], ["O", 0.7571, 0.609, 0.2987], ["O", 0.3304, 0.0181, 0.7002], ["Hf", 0.5346, 0.1254, 0.7026], ["O", 0.9963, 0.838, 0.4258], ["O", 0.3978, 0.8011, 0.6205], ["Hf", 0.4304, 0.837, 0.8162], ["O", 0.8276, 0.1261, 0.3117], ["Lu", 0.0766, 0.2228, 0.7452], ["O", 0.2878, 0.2382, 0.5438], ["Lu", 0.5726, 0.6105, 0.3551], ["O", 0.2092, 0.6146, 0.6965], ["Hf", 0.6929, 0.9648, 0.7291], ["O", 0.5195, 0.5234, 0.7276], ["O", 0.5771, 0.2799, 0.7502], ["O", 0.6305, 0.7204, 0.5778], ["Lu", 0.2479, 0.2996, 0.6191], ["Hf", 0.1331, 0.5682, 0.7753], ["Lu", 0.4079, 0.3089, 0.7228], ["O", 0.8406, 0.7399, 0.6444], ["O", 0.7734, 0.5153, 0.3914], ["O", 0.8854, 0.0809, 0.7797], ["Hf", 0.861, 0.8851, 0.4689], ["Hf", 0.2946, 0.8194, 0.683], ["Hf", 0.3021, 0.3584, 0.3564], ["O", 0.756, 0.7685, 0.3902], ["O", 0.0278, 0.9147, 0.8081], ["O", 0.1074, 0.0767, 0.6138], ["Hf", 0.8396, 0.2405, 0.6431], ["O", 0.0342, 0.666, 0.3674], ["Hf", 0.5236, 0.8641, 0.4353], ["Hf", 0.6801, 0.4729, 0.4692], ["O", 0.1189, 0.3982, 0.7832], ["Lu", 0.8049, 0.9351, 0.3317], ["O", 0.3718, 0.5561, 0.3742], ["Lu", 0.6511, 0.3808, 0.311], ["O", 0.8259, 0.8968, 0.7125], ["O", 0.3469, 0.9559, 0.808], ["O", 0.7308, 0.1663, 0.7214], ["O", 0.4197, 0.2792, 0.6404], ["O", 0.3228, 0.7644, 0.429], ["O", 0.2639, 0.3696, 0.701], ["O", 0.3223, 0.221, 0.3985], ["O", 0.2193, 0.6909, 0.8413], ["Hf", 0.9947, 0.3136, 0.3135], ["O", 0.8625, 0.2446, 0.4204], ["O", 0.8683, 0.0834, 0.5155], ["Hf", 0.8595, 0.9164, 0.8145], ["O", 0.7314, 0.7122, 0.793], ["Hf", 0.1569, 0.0291, 0.5442], ["O", 0.3837, 0.5561, 0.5012], ["O", 0.2564, 0.9667, 0.3941], ["Hf", 0.2914, 0.8374, 0.5599], ["O", 0.831, 0.4291, 0.4794], ["O", 0.0823, 0.4478, 0.3726], ["Hf", 0.7914, 0.4011, 0.7442], ["Hf", 0.8971, 0.7231, 0.3584], ["Hf", 0.383, 0.5822, 0.7022], ["O", 0.6228, 0.9305, 0.3663], ["O", 0.2238, 0.1495, 0.7578], ["O", 0.4763, 0.4149, 0.3172], ["O", 0.9179, 0.0361, 0.4071], ["O", 0.824, 0.9291, 0.8889], ["O", 0.6284, 0.2235, 0.6378], ["O", 0.1692, 0.8076, 0.6243], ["Lu", 0.9725, 0.6457, 0.6608], ["Hf", 0.6763, 0.0191, 0.54], ["O", 0.9776, 0.9031, 0.3233], ["O", 0.9177, 0.5998, 0.5788], ["Lu", 0.8978, 0.9686, 0.6282], ["O", 0.5743, 0.7543, 0.6943], ["O", 0.3502, 0.0498, 0.5649], ["H", 0.7096, 0.2941, 0.2206], ["H", 0.0966, 0.4443, 0.2155], ["H", 0.7412, 0.6509, 0.2684], ["H", 0.5868, 0.774, 0.2639], ["H", 0.1708, 0.7163, 0.8653], ["H", 0.5746, 0.87, 0.8983], ["H", 0.8583, 0.9155, 0.9217], ["H", 0.6437, 0.6653, 0.8093]]}, "structure_after_r2scan": {"lattice_angstrom": [[11.46, 0.0, 0.0], [-5.73, 9.924, 0.0], [0.0, 0.0, 25.152]], "sites_fractional": [["Mo", 0.1917, 0.6761, 0.0653], ["Se", 0.8581, 0.3423, 0.999], ["Se", 0.8587, 0.3417, 0.1302], ["Mo", 0.3585, 0.0094, 0.0654], ["Se", 0.0254, 0.6762, 0.9992], ["Se", 0.0251, 0.675, 0.1318], ["Mo", 0.1915, 0.1756, 0.0655], ["Se", 0.8595, 0.8422, 0.0008], ["Se", 0.8587, 0.8426, 0.1318], ["Mo", 0.36, 0.5095, 0.0651], ["Se", 0.0249, 0.1749, 0.999], ["Se", 0.0253, 0.1764, 0.1316], ["Mo", 0.5249, 0.842, 0.0652], ["Se", 0.1929, 0.5096, 0.999], ["Se", 0.1928, 0.5092, 0.1302], ["Mo", 0.5255, 0.342, 0.0656], ["Se", 0.1916, 0.0089, 0.9994], ["Se", 0.1926, 0.0098, 0.1318], ["Mo", 0.6913, 0.6752, 0.0657], ["Se", 0.3588, 0.3419, 0.9994], ["Se", 0.3589, 0.3424, 0.1315], ["Mo", 0.8585, 0.0099, 0.0657], ["Se", 0.5261, 0.6761, 0.999], ["Se", 0.5252, 0.6758, 0.1317], ["Mo", 0.6907, 0.1751, 0.0651], ["Se", 0.3581, 0.8427, 0.9994], ["Se", 0.3584, 0.8425, 0.1314], ["Mo", 0.8584, 0.5095, 0.0653], ["Se", 0.5247, 0.1755, 0.999], ["Se", 0.5249, 0.1752, 0.1317], ["Mo", 0.0264, 0.8424, 0.066], ["Se", 0.6915, 0.509, 0.9994], ["Se", 0.6918, 0.5091, 0.1317], ["Mo", 0.0254, 0.3419, 0.0647], ["Se", 0.6914, 0.0088, 0.9993], ["Se", 0.6911, 0.0091, 0.1316], ["O", 0.9135, 0.4806, 0.7923], ["O", 0.1888, 0.3208, 0.4257], ["O", 0.8304, 0.3466, 0.3362], ["O", 0.0685, 0.585, 0.4602], ["O", 0.0257, 0.4115, 0.2434], ["Hf", 0.432, 0.6512, 0.5641], ["Hf", 0.9199, 0.4608, 0.4055], ["O", 0.5978, 0.9173, 0.792], ["O", 0.4865, 0.9573, 0.6956], ["O", 0.4684, 0.8456, 0.5372], ["O", 0.1274, 0.0999, 0.483], ["O", 0.9542, 0.1783, 0.6714], ["O", 0.5712, 0.1882, 0.3492], ["Hf", 0.6874, 0.6875, 0.7097], ["O", 0.3597, 0.509, 0.6197], ["Lu", 0.4409, 0.127, 0.4131], ["O", 0.0656, 0.3773, 0.4982], ["Hf", 0.7737, 0.6581, 0.5691], ["Lu", 0.3486, 0.3326, 0.477], ["Hf", 0.184, 0.9638, 0.7768], ["O", 0.7297, 0.0215, 0.6182], ["O", 0.635, 0.4507, 0.5521], ["O", 0.687, 0.346, 0.2326], ["O", 0.6553, 0.7605, 0.2888], ["O", 0.4813, 0.8215, 0.892], ["Lu", 0.227, 0.5307, 0.4419], ["O", 0.1091, 0.7656, 0.7418], ["O", 0.5233, 0.473, 0.429], ["Lu", 0.1172, 0.0371, 0.3917], ["O", 0.1953, 0.6255, 0.5486], ["O", 0.1704, 0.8546, 0.5137], ["Hf", 0.1525, 0.7827, 0.4375], ["O", 0.768, 0.6666, 0.4888], ["Hf", 0.9932, 0.2038, 0.4626], ["O", 0.3404, 0.721, 0.7588], ["O", 0.571, 0.0456, 0.4357], ["Hf", 0.5211, 0.2258, 0.562], ["O", 0.5099, 0.2633, 0.4796], ["Hf", 0.7121, 0.1402, 0.3681], ["O", 0.6275, 0.1407, 0.5368], ["O", 0.8857, 0.4212, 0.6807], ["Hf", 0.99, 0.4923, 0.5353], ["O", 0.9223, 0.872, 0.5487], ["O", 0.1347, 0.2585, 0.315], ["O", 0.6573, 0.8557, 0.477], ["O", 0.9094, 0.3303, 0.5799], ["O", 0.7651, 0.5532, 0.717], ["O", 0.7665, 0.6111, 0.3012], ["O", 0.2982, 0.0031, 0.7095], ["Hf", 0.5007, 0.1432, 0.6932], ["O", 0.9963, 0.8363, 0.4327], ["O", 0.3617, 0.7424, 0.6322], ["Hf", 0.4112, 0.8443, 0.8242], ["O", 0.8407, 0.1295, 0.3136], ["Lu", 0.0651, 0.2323, 0.7493], ["O", 0.3283, 0.2373, 0.5537], ["Lu", 0.5761, 0.6055, 0.3565], ["O", 0.1626, 0.5873, 0.6974], ["Hf", 0.6616, 0.9665, 0.7205], ["O", 0.496, 0.5371, 0.7288], ["O", 0.5567, 0.2782, 0.7536], ["O", 0.6224, 0.7051, 0.5767], ["Lu", 0.2623, 0.2871, 0.6273], ["Hf", 0.1119, 0.5699, 0.7779], ["Lu", 0.3954, 0.3263, 0.7421], ["O", 0.8334, 0.7429, 0.6459], ["O", 0.767, 0.5113, 0.3919], ["O", 0.8746, 0.0952, 0.7818], ["Hf", 0.8466, 0.873, 0.4707], ["Hf", 0.2818, 0.8119, 0.6944], ["Hf", 0.3044, 0.3594, 0.3538], ["O", 0.7567, 0.768, 0.3928], ["O", 0.0033, 0.9154, 0.8081], ["O", 0.1047, 0.0766, 0.6136], ["Hf", 0.8258, 0.2393, 0.6443], ["O", 0.0335, 0.6642, 0.3731], ["Hf", 0.5215, 0.8597, 0.429], ["Hf", 0.6715, 0.4675, 0.4688], ["O", 0.1265, 0.4138, 0.7884], ["Lu", 0.813, 0.9355, 0.3317], ["O", 0.3754, 0.5576, 0.373], ["Lu", 0.6588, 0.3823, 0.3086], ["O", 0.8061, 0.8983, 0.7157], ["O", 0.3308, 0.9626, 0.8182], ["O", 0.7061, 0.1758, 0.7175], ["O", 0.4071, 0.2546, 0.6656], ["O", 0.3215, 0.7568, 0.4322], ["O", 0.249, 0.3712, 0.7025], ["O", 0.3201, 0.2142, 0.3932], ["O", 0.21, 0.6834, 0.8461], ["Hf", 0.9995, 0.3234, 0.3108], ["O", 0.8586, 0.2384, 0.4223], ["O", 0.8639, 0.0615, 0.514], ["Hf", 0.8388, 0.9233, 0.8099], ["O", 0.7069, 0.7187, 0.7911], ["Hf", 0.1655, 0.0233, 0.548], ["O", 0.3695, 0.5289, 0.5021], ["O", 0.2545, 0.9564, 0.3989], ["Hf", 0.2826, 0.8167, 0.5705], ["O", 0.8278, 0.4283, 0.48], ["O", 0.0793, 0.4473, 0.3729], ["Hf", 0.7671, 0.3899, 0.7431], ["Hf", 0.8993, 0.7223, 0.3628], ["Hf", 0.3562, 0.5873, 0.6924], ["O", 0.6285, 0.9278, 0.3633], ["O", 0.2087, 0.1557, 0.7683], ["O", 0.4823, 0.415, 0.3166], ["O", 0.9249, 0.0307, 0.4112], ["O", 0.7743, 0.9068, 0.8836], ["O", 0.6222, 0.2302, 0.6303], ["O", 0.161, 0.7993, 0.6317], ["Lu", 0.9625, 0.6398, 0.666], ["Hf", 0.6705, 0.0011, 0.5413], ["O", 0.9845, 0.9019, 0.3278], ["O", 0.9154, 0.5949, 0.5821], ["Lu", 0.8946, 0.9701, 0.632], ["O", 0.5597, 0.7612, 0.6923], ["O", 0.3539, 0.034, 0.573], ["H", 0.7683, 0.349, 0.2206], ["H", 0.0908, 0.4575, 0.2158], ["H", 0.7546, 0.6528, 0.2698], ["H", 0.5949, 0.7716, 0.2656], ["H", 0.1804, 0.6587, 0.882], ["H", 0.5774, 0.8517, 0.8932], ["H", 0.8103, 0.888, 0.9149], ["H", 0.639, 0.6535, 0.8145]]}, "definitions": "The barrier for holes is the channel's valence edge less the insulator's, and that for electrons is the insulator's conduction edge less the channel's. By our own rule, the glass's valence edge passes over one filled level for every 20 anions, which in oxides usually puts it 0.2 to 0.7 eV under the highest, and with nitrogen can put it further. Its conduction edge passes over up to as many empty levels that are spread over fewer than ten atoms.", "run_times": ["r²SCAN and HSE06 on the channel in our DFT code, 2 runs (3 to 12 atoms): 10 to 58 s each on 16 vCPUs (AMD EPYC).", "melt, quench and vibrations of the glass with PET-MAD, 6 runs (97 atoms): 1,562 to 2,015 s each on 4 vCPUs (AMD EPYC).", "r²SCAN relaxation of the glass in our DFT code, 6 runs (97 atoms): 125 to 621 s each on 16 vCPUs (AMD EPYC, Intel Xeon).", "levels of the glass in our DFT code, once with HSE06 and twice with dielectric-dependent PBE0, 6 runs (97 atoms): 399 to 731 s each on 16 vCPUs (AMD EPYC, Intel Xeon).", "melt and quench of the film with PET-MAD, 16 runs (126 atoms): 710 to 1,511 s each on 4 vCPUs (AMD EPYC, Intel Xeon).", "relaxation of the sheet on the film with PET-MAD and D3, 16 runs (162 atoms): 271 to 607 s each on 4 vCPUs (AMD EPYC, Intel Xeon).", "r²SCAN+rVV10 relaxation of the stack in our DFT code, 16 runs (162 atoms): 100 to 324 s each on 16 vCPUs (AMD EPYC, Intel Xeon)."]}